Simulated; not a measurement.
{"what": "The passage of one Fe atom through monolayer 1H-MoS₂ with two S vacancies, one in each face and as close as they can be.", "series": ["Metals through monolayer 1H-MoS₂ with two S vacancies, one in each face and as close as they can be (the metal changes)", "Fe through openings in monolayer 1H-MoS₂ (the opening changes)", "Fe through sheets with two chalcogen vacancies, one in each face and as close as they can be (the sheet changes)"], "method": "Plane-wave PAW DFT in our DFT code, with a smooth cutoff about 510 eV, Gaussian smearing of 0.01 eV, a dipole correction and a search for lower electronic states at each minimum and top. Structures, and every value that names no other method, are from r²SCAN+rVV10 on Γ alone, at its own lattice constant. The values of HSE06+rVV10, rev-vdW-DF2, RPBE are single points at those structures, and not their own minima or saddles. HSE06's rVV10 has our DFT code's own fitted damping. RPBE has no dispersion. Each value under energies includes the change that r²SCAN+rVV10 gave on a Γ-centred 3×3 k-mesh. The periodic cell is neutral, with one guest, and the sheet free-standing, with no substrate, metal film or field. Energies are static, with no zero-point or thermal terms, and with collinear spin and no spin–orbit coupling.", "search": "The learned potential PET-MAD-S 1.6 proposed the structures: it dropped the atom on up to ten spots of each face (or of one, where they're alike) and put it at 16 random places in the sheet, all within 2.4 Å of the defect's middle, and relaxed 14 ways through, of which 1 had its minima relaxed in DFT. The minima and tops given here were then relaxed in r²SCAN+rVV10, with every atom free and the cell fixed, the tops by a climbing elastic band. The atom was also dropped into the widest channel in r²SCAN+rVV10 itself. The path is the lowest over all those hops, which may be joined through copies by symmetry. Hops that looked far lower than the highest weren't climbed. No path was tried on which the atom stays behind in place of one of the sheet's, so a lower route may exist.", "lab_check": "The barriers are unchecked, as we found no measured one for a metal's passage through a known opening. Against related measurements, mostly on supported sheets or bulk crystals, r²SCAN+rVV10 missed two of our marks. Taking a top under the free atom's energy plus 0.3 eV as passable, it gave 4 of 5 reported outcomes (3 of them inferred with DFT's help), but not the only one that was blocked, Au at bilayer silica. For K on graphene it gave a binding 46% (0.46 eV) stronger, and a height just over 7% lower, than those on graphite, against marks of 25% and 7%. It met our marks on 6 bond lengths in graphene's holes (1.2% off on average; 4 are EXAFS fits of N-doped carbon powders) and on adatoms' sites and magnetism (5 of 6 right, but not Co's site).", "known_errors": "The search can miss a lower path or minimum. A second one, with other random starts and twice the effort, moved 5 of 58 random cases' barriers by over 0.1 eV: one down by 0.4 eV (53%), and four up by 8 to 14%. Another learned potential led DFT to a barrier over 0.1 eV lower in 2 of 27 (by 4 to 5%), and to such a deeper minimum in 1 of 28 (by 7% of its binding). Cells about twice as large moved 10 barriers by 0.05 eV on average (1.5% of their mean, but 45% of the smallest), and their binding energies by up to 7%, though the cases that depend most on the k-mesh weren't among them. In 4 cases VASP, on the same structures, differed by up to 0.02 eV in the barrier (at most 8%) and up to 0.13 eV in the binding energy (29% of that one).", "definitions": "A minimum counts if the guest has pulled none of the sheet's atoms from its place and lies within 3.2 Å of the defect's axis, or else only where no other was found. A landing is the lowest such one that an atom dropped from that side relaxed into, which can lie within the sheet, or at which the proposed paths stopped at over 2.1 Å from the middle on that side, if the way from there has the same top. A barrier is the path's top over that landing, so it leaves out the energy to get away again afterwards. The binding energy is the free atom's and the empty sheet's, less that of the deepest minimum that counts, which needn't lie on the path. A height is over the sheet's middle plane, as that lies about the atom. The solid metal is bcc Fe.", "empty_sheet": {"cell": "Mo27S52", "unstrained_lattice_constant_A": 3.172, "faces_are_alike": true, "widest_straight_channel_radius_to_the_nuclei_A": 1.73, "cell_moment_muB": {"r²SCAN+rVV10": 0.0, "HSE06+rVV10": 0.0, "rev-vdW-DF2": 0.0, "RPBE": 0.0}, "highest_filled_and_lowest_empty_level_from_the_upper_vacuum_eV": {"r²SCAN+rVV10": [-6.07, -4.88], "HSE06+rVV10": [-6.38, -4.7]}, "about": "This is the lowest form that was found from starts near the plain cut. One whose atoms have hopped to other sites could be lower.", "largest_move_as_the_opening_relaxed_A": 0.18}, "free_atom_moment_muB": {"r²SCAN+rVV10": 4.0, "HSE06+rVV10": 4.0, "rev-vdW-DF2": 4.0, "RPBE": 4.0}, "energies": {"barrier_from_above_eV": {"r²SCAN+rVV10": 2.67, "HSE06+rVV10": 3.34, "rev-vdW-DF2": 2.11, "RPBE": 2.55}, "binding_energy_eV": {"r²SCAN+rVV10": 3.63, "HSE06+rVV10": 3.22, "rev-vdW-DF2": 3.6, "RPBE": 2.89}, "top_over_the_free_atom_eV": {"r²SCAN+rVV10": -0.96, "HSE06+rVV10": 0.12, "rev-vdW-DF2": -1.49, "RPBE": -0.34}, "deepest_minimum_over_the_solid_metal_eV": {"r²SCAN+rVV10": 1.25}, "top_over_the_solid_metal_eV": {"r²SCAN+rVV10": 3.93}, "deepest_minimum_over_an_adatom_on_the_perfect_sheet_eV": {"r²SCAN+rVV10": -1.56, "HSE06+rVV10": -2.19, "rev-vdW-DF2": -1.31, "RPBE": -1.32}, "top_over_an_adatom_on_the_perfect_sheet_eV": {"r²SCAN+rVV10": 1.12, "HSE06+rVV10": 1.16, "rev-vdW-DF2": 0.79, "RPBE": 1.23}}, "agreement": {"barrier_from_above": "The 4 functionals span 1.23 eV (46% of r²SCAN+rVV10's value), and agree on the sign.", "binding_energy": "The 4 functionals span 0.74 eV (20% of r²SCAN+rVV10's value), and agree on the sign.", "top_over_the_free_atom": "The 4 functionals span 1.61 eV (168% of r²SCAN+rVV10's value), and differ in sign."}, "rates": {"about": "log₁₀ of the passages a second of an atom at the upper landing, by Arrhenius's law with an assumed, and not calculated, attempt frequency of 10¹³ per second. It leaves out getting away on the far side, and the atom's leaving by easier ways.", "at_100_C": {"r²SCAN+rVV10": -23.1, "HSE06+rVV10": -32.1, "rev-vdW-DF2": -15.5, "RPBE": -21.4, "spread_in_decades": 16.6}, "at_400_C": {"r²SCAN+rVV10": -7.0, "HSE06+rVV10": -12.0, "rev-vdW-DF2": -2.8, "RPBE": -6.1, "spread_in_decades": 9.2}}, "landing_from_above": {"height_A": 1.81, "nearest_neighbours_A": {"Mo": [2.47, 2.47, 2.71]}, "guest_hirshfeld_moment_muB": 3.02, "guest_bader_charge_e": 0.44, "largest_move_of_a_sheet_atom_A": 0.18, "cell_moment_muB": {"r²SCAN+rVV10": 2.0, "HSE06+rVV10": 2.0, "rev-vdW-DF2": 2.0, "RPBE": 2.0}, "highest_filled_and_lowest_empty_level_from_the_upper_vacuum_eV": {"r²SCAN+rVV10": [-5.14, -4.61], "HSE06+rVV10": [-5.53, -4.44]}}, "top_of_the_path": {"height_A": -0.0, "nearest_neighbours_A": {"Mo": [2.11, 2.14, 2.19]}, "guest_hirshfeld_moment_muB": 1.79, "guest_bader_charge_e": -0.22, "largest_move_of_a_sheet_atom_A": 0.58, "cell_moment_muB": {"r²SCAN+rVV10": 2.0, "HSE06+rVV10": 2.0, "rev-vdW-DF2": 2.0, "RPBE": 2.0}, "highest_filled_and_lowest_empty_level_from_the_upper_vacuum_eV": {"r²SCAN+rVV10": [-5.79, -5.33], "HSE06+rVV10": [-6.12, -5.21]}, "energy_of_bending_the_sheet_alone_eV": 2.89}, "path": {"about": "From above to below, in r²SCAN+rVV10, without the finer mesh. Energies count from the landing from above, and the images' include the smearing's entropy.", "steps": [{"minimum_eV": 0.0, "height_A": 1.81, "nearest_neighbours_A": {"Mo": [2.47, 2.47, 2.71]}}, {"hop": "climbed", "top_eV": 2.65, "images_height_A": [1.81, 1.81, 1.33, 0.59, -0.0, -0.8, -1.56, -1.81], "images_eV": [0.0, 0.01, 0.83, 2.26, 2.65, 2.06, 0.33, 0.0], "images_cell_moment_muB": [2.0, 2.0, 2.0, 0.0, 2.0, 0.0, 2.0, 2.0]}, {"minimum_eV": 0.0, "height_A": -1.81, "nearest_neighbours_A": {"Mo": [2.47, 2.47, 2.71]}}], "crosses_this_far_from_the_axis_A": 0.2}, "structures": {"about": "Cartesian positions in Å, from r²SCAN+rVV10, of the guest and of 24 of the sheet's atoms about its way.", "cell": [[14.276, 8.242, 0.0], [-14.276, 8.242, 0.0], [0.0, 0.0, 17.0]], "empty": ["Mo 3.12 -1.80 0.00", "Mo 1.43 0.82 0.00", "S 3.05 0.02 1.55", "S 3.05 0.02 -1.55", "Mo 4.71 0.92 0.00", "Mo -1.43 0.82 0.00", "Mo -3.15 3.62 0.00", "S -1.54 2.63 1.55", "S -1.54 2.63 -1.55", "Mo 0.00 3.60 0.00", "S 1.54 2.63 1.55", "S 1.54 2.63 -1.55", "Mo 3.15 3.62 0.00", "Mo -1.56 -4.54 0.00", "Mo -3.12 -1.80 0.00", "S -1.51 -2.65 1.55", "S -1.51 -2.65 -1.55", "Mo 1.56 -4.54 0.00", "Mo 0.00 -1.65 0.00", "S 1.51 -2.65 1.55", "S 1.51 -2.65 -1.55", "Mo -4.71 0.92 0.00", "S -3.05 0.02 1.55", "S -3.05 0.02 -1.55"], "landing_from_above": ["Fe 0.38 -0.22 1.80", "Mo 3.12 -1.80 -0.01", "Mo 1.51 0.97 -0.04", "S 3.05 0.02 1.56", "S 3.09 0.02 -1.57", "Mo 4.72 0.93 0.00", "Mo -1.41 0.82 0.05", "Mo -3.14 3.61 0.02", "S -1.51 2.66 1.58", "S -1.51 2.63 -1.53", "Mo 0.02 3.64 0.00", "S 1.58 2.72 1.55", "S 1.55 2.75 -1.62", "Mo 3.17 3.67 -0.02", "Mo -1.59 -4.58 -0.02", "Mo -3.14 -1.84 0.00", "S -1.57 -2.73 1.55", "S -1.61 -2.72 -1.62", "Mo 1.56 -4.55 0.00", "Mo -0.08 -1.79 -0.04", "S 1.50 -2.65 1.56", "S 1.53 -2.69 -1.57", "Mo -4.70 0.91 0.02", "S -3.06 -0.02 1.58", "S -3.03 0.00 -1.53"], "top_of_the_path": ["Fe 0.10 -0.12 0.00", "Mo 3.10 -1.80 0.00", "Mo 1.83 1.14 0.00", "S 3.19 0.02 1.59", "S 3.19 0.02 -1.59", "Mo 4.80 0.91 0.00", "Mo -1.76 1.05 0.00", "Mo -3.19 3.71 0.00", "S -1.59 2.78 1.59", "S -1.59 2.78 -1.59", "Mo 0.01 3.65 0.00", "S 1.62 2.84 1.61", "S 1.62 2.84 -1.61", "Mo 3.21 3.75 0.00", "Mo -1.66 -4.66 0.00", "Mo -3.13 -1.83 0.00", "S -1.65 -2.84 1.61", "S -1.65 -2.84 -1.61", "Mo 1.64 -4.64 0.00", "Mo -0.05 -2.23 0.00", "S 1.60 -2.81 1.59", "S 1.60 -2.82 -1.60", "Mo -4.78 0.91 0.00", "S -3.16 0.00 1.58", "S -3.16 0.01 -1.58"]}, "run_times": ["relaxation with r²SCAN+rVV10 in our DFT code (3 atoms): 6 s on 8 vCPUs (AMD EPYC).", "starting structures, relaxed by the learned potential PET-MAD-S 1.6 (79 atoms): 47 s on 4 vCPUs (AMD EPYC).", "r²SCAN+rVV10 relaxations in our DFT code, with searches for lower electronic states, 18 runs (79 to 80 atoms): 88 to 1,074 s each on 16 vCPUs (AMD EPYC).", "a search for resting places and paths, by the learned potential PET-MAD-S 1.6 (80 atoms): 1,175 s on 8 vCPUs (AMD EPYC).", "r²SCAN+rVV10 climbing elastic band in our DFT code, with a search for lower electronic states at its top (80 atoms): 2,307 s on 16 vCPUs (AMD EPYC).", "single points in our DFT code, with searches for lower electronic states, by r²SCAN+rVV10, rev-vdW-DF2, RPBE, 4 runs (1 to 80 atoms): 396 to 828 s each on 16 vCPUs (AMD EPYC).", "HSE06+rVV10 single point in our DFT code, started from r²SCAN+rVV10's, with searches for lower electronic states, 4 runs (1 to 80 atoms): 28 to 51 s each on one H200.", "single points in our DFT code, with searches for lower electronic states, by r²SCAN+rVV10 (79 atoms): 486 s on 16 vCPUs (AMD EPYC).", "r²SCAN+rVV10 relaxation of the solid metal in our DFT code (1 atoms): 9 s on 8 vCPUs (AMD EPYC)."]}